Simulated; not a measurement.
{"step": "AlH2(N(CH3)3)* → AlH(N(CH3)3)* + H*", "face": "Co(0001)", "about": "Part of a network of reactions for the thermal atomic layer deposition of Co on itself. The slab was cut from the crystal at rev-vdW-DF2's lattice (a = 2.478, c = 4.003 Å), and is 6.0 Å thick, with its lowest 50% of atoms held. It's a magnet in rev-vdW-DF2, with up to 1.7 μB on an atom, and the learned potentials that proposed its structures take no spin. In rev-vdW-DF2's tests of this slab with Cl, CO and an adatom, a finer k-mesh than the energies' moved an energy of adsorption by up to 0.02 eV (1.2%), a wider cell (where the site was the same) by 0.01 eV (0.7%), and more held layers by 0.02 eV (0.9%), where the percentages are of those energies' mean size. r²SCAN+rVV10 makes the clean slab a stronger magnet than rev-vdW-DF2 does (1.80 μB an atom against 1.67), and can stand apart on it: counted from CH₄ and H₂, it puts a C atom 0.67 eV higher, against at most 0.13 on the pure metals without spin.", "method": "Plane-wave PAW DFT in our DFT code. rev-vdW-DF2 made the structures and vibrations, from starts that learned potentials proposed, and r²SCAN+rVV10, optB88-vdW and RPBE are single points on those structures. optB88-vdW is close kin to rev-vdW-DF2, so their agreement shows little, and RPBE has no dispersion, so it binds large fragments too weakly. A star marks what is adsorbed. Each fragment is alone in its cell on a clean face, where a film that grows is crowded and rough. Energies are electronic, with no zero-point energy unless they say so. The slab is Co64, with its lowest 32 atoms held, in a cell of 0.85 nm² by 25 Å, with a dipole correction. Its k-mesh is 2×2 shifted for structures and 3×3 shifted for energies, which are extrapolated from a Gaussian smearing of 0.2 eV. Each energy had a search for lower electronic states. rev-vdW-DF2's also tested for a magnet, and the other methods have spin only where it found one. Wavenumbers are with the slab held still, so by the reduced mass the stretch of a bond to one of its atoms is too low, by up to about half where that atom is much the lighter. Reactants and products are each at their lowest found, and apart, from runs that aren't among those timed here. Atoms count as bonded within 1.22 times the sum of their covalent radii plus 0.1 Å, and hollows of different stacking aren't told apart.", "search": "The learned potential PET-MAD began 18 scans and 40 guesses with the bonds half made, and refined the lowest, which it also tried at 24 other places. Another learned potential climbed from 32 copies of the lowest tops. DFT tried 2 of the lowest paths, and a lower one may exist. Moves between sites and conformers are taken to be faster than the step. One calculator jumped between all these structures, which is the likely cause of any warning on its trajectory's energy.", "known_errors": ["Against 15 barriers of small molecules on Ru, Rh, Ir and NiAl, derived from measurements (three are those of functionals that match molecular beams, one of them RPBE), the mean absolute error was 0.41 eV (46% of the mean size) in rev-vdW-DF2, 0.50 (55%) in r²SCAN+rVV10, 0.35 (39%) in optB88-vdW and 0.16 (18%) in RPBE. On average rev-vdW-DF2 put the 7 from the gas 0.56 eV (77%) too low, the 5 splittings on the surface 0.29 eV (31%) too low and the 3 recombinations 0.28 eV (22%) too high. In rev-vdW-DF2, 29 differences between them of over 0.2 eV (0.87 on average) were 58% off, and 86% had the right sign. So rev-vdW-DF2 missed our pass mark (0.2 eV and 25%, with differences under 50% off and 85% right in sign). RPBE met it. Trends between faces are barely tested. No measured case had a halogen, a precursor or a large ligand, or was on Mo or a silicide.", "In all 26 whole reactions that were checked against tabulated enthalpies (of metal halides, carbonyls and RuO₄), all four methods put the way from the gaseous precursor to the film too far uphill, by a mean 1.6 to 1.9 eV a molecule (47% to 57% of the mean size). Their spread doesn't show this error, and how it's shared among the steps is unknown.", "A random 162 steps were searched again on PET-MAD alone, about three times as hard and from another seed. In rev-vdW-DF2 its top was over 0.1 eV lower (about 14% of a typical barrier) in 24, and that much higher in 11. Only 10 of the lower ones were converged saddles that lead to the products, and those were at most 0.5 eV lower.", "As a test of the program alone, VASP made r²SCAN+rVV10 single points on the same structures for 1099 steps of smaller fragments without spin. Its barriers differed from our DFT code's by a mean 0.004 eV (0.6% of their mean size), and by at most 0.03."], "outcome": "The top is a saddle that was converged on DFT's forces, with a negative curvature along its mode. DFT relaxations from its two sides gave the structures before and after it. Those could stop at 0.05 eV/Å, so either may be a shelf and no true minimum.", "top_above_the_reactants_eV": {"rev-vdW-DF2": 0.05, "r²SCAN+rVV10": 0.08, "optB88-vdW": 0.07, "RPBE": 0.06, "range": "0.03 eV, of values near zero (0.03 eV without RPBE)"}, "reaction_energy_eV": {"rev-vdW-DF2": -0.12, "r²SCAN+rVV10": -0.1, "optB88-vdW": -0.09, "RPBE": -0.15, "range": "0.06 eV, 52% of their mean size (0.03 eV without RPBE)", "signs": "agree"}, "rates": {"about": "By transition-state theory, at kT/h over the highest in free energy of the top and the two sides, with no tunnelling, diffusion or count of equivalent paths. Where two fragments meet, a constant is per site, and is to be multiplied by both coverages. The adsorbate's atoms vibrate harmonically on a rigid slab, with imaginary modes and those under 50 cm⁻¹ raised to that, which understates the entropy of what is loosely bound.", "°C": [200, 300, 400], "forward": {"rev-vdW-DF2_zero_point_change_to_the_top_eV": -0.06, "rev-vdW-DF2_prefactor_over_the_top_at_300_°C_per_s": "1.8e+13", "log10_rate_constant_per_s": {"rev-vdW-DF2": [13.0, 13.1, 13.1], "r²SCAN+rVV10": [13.0, 13.1, 13.1], "optB88-vdW": [13.0, 13.1, 13.1], "RPBE": [13.0, 13.1, 13.1], "range": [0.0, 0.0, 0.0], "range_without_RPBE": [0.0, 0.0, 0.0]}}, "backward": {"rev-vdW-DF2_zero_point_change_to_the_top_eV": -0.05, "rev-vdW-DF2_prefactor_over_the_top_at_300_°C_per_s": "1.4e+13", "log10_rate_constant_per_s": {"rev-vdW-DF2": [11.5, 11.9, 12.1], "r²SCAN+rVV10": [11.7, 12.0, 12.2], "optB88-vdW": [11.9, 12.2, 12.4], "RPBE": [11.3, 11.7, 11.9], "range": [0.6, 0.5, 0.5], "range_without_RPBE": [0.4, 0.3, 0.3]}}}, "in_rev-vdW-DF2": {"apart": {"AlH2(N(CH3)3)*": "Al to 3 Co; H to 1 Co (×2)", "AlH(N(CH3)3)*": "Al to 3 Co; H to 1 Co", "H*": "H to 3 Co"}, "along_the_path": {"before": {"eV_against_the_top_on_the_structures_mesh": -0.04, "parting_Al1–H16_Å": 1.83, "bonded": "Al to 3 Co; H to 1 Co (×2)"}, "top": {"eV_against_the_top_on_the_structures_mesh": 0.0, "parting_Al1–H16_Å": 2.16, "bonded": "Al to 3 Co; H to 1 Co (×2)"}, "after": {"eV_against_the_top_on_the_structures_mesh": -0.07, "parting_Al1–H16_Å": 2.67, "bonded": "Al to 3 Co; H to 1 Co; H to 2 Co"}}, "at_the_top": {"bonds_to_the_slab_Å": {"Al1–Co(s)": [2.26, 2.31, 2.31], "H15–Co(s)": [1.61], "H16–Co(s)": [1.57]}, "own_bonds_Å": {"Al1–N6": 2.0, "C2–N6": 1.49, "N6–C7": 1.49, "N6–C11": 1.49, "Al1–H15": 1.83}, "bader_charge_e": 1.0, "bader_charges_e": {"Al1": 1.89, "C2": 0.28, "N6": -1.16, "C7": 0.27, "C11": 0.27}, "work_function_eV": {"clean": 5.21, "with_it": 2.52}, "d_band_centre_of_the_bonded_atoms_when_clean_eV": -1.39, "moment_of_the_cell_μB": {"clean": 106.89, "with_it": 104.96}, "largest_move_of_a_slab_atom_Å": 0.12, "wavenumbers_cm-1": "396i 37 51 53 139 152 154 203 233 248 264 280 282 364 406 407 408 546 796 852 976 980 1037 1083 1084 1224 1226 1227 1393 1393 1423 1430 1433 1434 1448 1451 1461 1464 1594 2925 2926 2931 3010 3012 3012 3035 3036 3041", "structure_Å": "Al1 0.00 0.00 1.71; C2 0.93 0.79 4.30; H3 1.85 0.24 4.05; H4 0.81 0.84 5.40; H5 1.00 1.81 3.89; N6 -0.23 0.10 3.69; C7 -0.34 -1.29 4.21; H8 -0.50 -1.28 5.30; H9 0.58 -1.84 3.97; H10 -1.18 -1.80 3.71; C11 -1.49 0.85 3.98; H12 -2.33 0.34 3.49; H13 -1.41 1.86 3.56; H14 -1.65 0.90 5.07; H15 1.64 -0.83 1.65; H16 0.59 2.05 1.36; Co(s) -1.26 -0.83 -0.04; Co(s) 1.38 -0.83 0.06; Co(s) 0.06 1.48 0.00"}}, "run_times": ["a search for a fragment's poses with the learned potential PET-MAD (80 atoms): 790 s on 16 vCPUs (AMD EPYC).", "a search for a step's saddles with the learned potential PET-MAD (80 atoms): 1,015 s on 16 vCPUs (AMD EPYC).", "rev-vdW-DF2 search for a saddle and its ends in our DFT code, with the learned potential PET-MAD choosing the steps (80 atoms): 852 s on 16 vCPUs (AMD EPYC).", "rev-vdW-DF2 relaxation of a slab in our DFT code (64 atoms): 82 s on 16 vCPUs (Intel Xeon).", "rev-vdW-DF2 single point on a slab in our DFT code, with a search for lower electronic states, 3 runs (64 to 80 atoms): 125 to 431 s each on 16 vCPUs (AMD EPYC, Intel Xeon).", "r²SCAN+rVV10 single point on a slab in our DFT code, with a search for lower electronic states, 2 runs (64 to 80 atoms): 301 to 485 s each on 16 vCPUs (AMD EPYC).", "optB88-vdW single point on a slab in our DFT code, with a search for lower electronic states, 2 runs (64 to 80 atoms): 136 to 303 s each on 16 vCPUs (AMD EPYC, Intel Xeon).", "RPBE single point on a slab in our DFT code, with a search for lower electronic states, 2 runs (64 to 80 atoms): 103 to 265 s each on 16 vCPUs (AMD EPYC, Intel Xeon).", "searches for saddles and their ends with a learned potential, and not DFT (80 atoms): 25 s on one shared H100.", "rev-vdW-DF2 force constants of an adsorbate by finite differences in our DFT code, 3 runs (80 atoms): 670 to 2,361 s each on 16 vCPUs (AMD EPYC, Intel Xeon)."]}